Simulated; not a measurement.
{"formula": "GeSe", "space_group": "Pnma", "property": "a dopant's or impurity's charge states, levels and formation energy", "of": {"defect": "S on Se's site"}, "series": ["Guests on Se's site in GeSe (Pnma)", "S on Se's site in different crystals"], "results": {"r²SCAN+rVV10": {"method": {"name": "r²SCAN+rVV10 supercell at one k-point, searched from several starting structures in PBEsol, corrected for its size, and set against HSE06's band edges, with the energies of the states that are stable or nearly so from a larger supercell of 96 atoms at four k-points", "program": "VASP 6.6.1 for the supercells and the alignment of the band edges, and our DFT code for the host's permittivities, gap in HSE06 and competing phases, with our own scripts for the search, the relaxations and the size correction", "known_error": "As it's run here, against 16 measured levels of s and p elements on a site (12 in Si or Ge), this method was 0.09 eV off on average, or 7% of the gap (34% at worst), where guessing mid-gap is 31% off. That passed our mark. It gave no value for 2 more. The tests of the method as it's run here weren't blind: the calculation, and our rules for which values count, were refined after results on those cases had been seen, though nothing was fitted to them. Formation energies were checked only for 8 interstitial 3d metals in Si, and were 0.43 eV (16%) from measured ones on average, and mostly too low.", "formation_energies": "They are VASP's, all lowered by 0.02 eV, which is our DFT code's difference from it on single points at a charge of 0, each with its own elements. That is because VASP's PAW files here are lighter."}, "values": {"host_band_gap_in_HSE06_eV": 1.36, "stable_charges": [0], "transition_levels": [], "formation_energy_with_fermi_level_at_valence_band_top_eV": {"0": 0.05, "-2": 3.63}, "formation_energy_with_fermi_level_in_mid_gap_eV": 0.05, "growth_for_these_energies": {"favours_the_defect": "most", "chemical_potentials_from_elements_at_0_K_eV": {"S": -0.6, "Se": -0.45}, "in_equilibrium_with": ["the phases into which the crystal would decompose, in its place", "solid GeSe₂ from the Materials Project", "solid GeS₂ from the Materials Project"]}}, "bader_charges": {"method": "Bader's partition of r²SCAN+rVV10's density in our DFT code, on VASP's structures and spins, in units of e. They are usually much smaller than formal charges.", "by_the_cell's_charge": {"0": {"guest": -0.87, "atom_that_it_replaces": -0.69, "nearest_neighbours": [{"element": "Ge", "count": 3, "mean_charge": 0.74, "in_the_perfect_crystal": 0.69}]}}}, "second_code": {"method": "Our DFT code repeated the stable states in r²SCAN+rVV10 as single points on VASP's structures and spins, with its own PAW files and its own energies of the elements. It then searched each for a lower electronic state, with the spin free and the atoms held. The structures, the band edges, any change in a larger supercell and any hydrogen-like estimate are taken from the first calculation, so those aren't checked.", "formation_energy_from_the_elements_in_mid_gap": {"VASP_eV": -0.07, "dft_eV": -0.1}, "search_by_charge": {"0": "It found no state more than 0.05 eV lower."}}}, "HSE06": {"method": {"name": "HSE06 supercell at one k-point, with the atoms relaxed from where r²SCAN+rVV10 left them after a search in PBEsol, and corrected for its size, with r²SCAN+rVV10's changes of energy in a larger supercell of 96 atoms at four k-points", "program": "Our DFT code, after the semilocal runs in VASP 6.6.1, with our own scripts for the search, the relaxations and the size correction", "known_error": "As it's run here, against 18 measured levels of s and p elements on a site (13 in Si or Ge), this method was 0.08 eV off on average, or 9% of the gap (36% at worst), and mostly too high, where guessing mid-gap is 32% off. That passed our mark. The tests of the method as it's run here weren't blind: the calculation, and our rules for which values count, were refined after results on those cases had been seen, though nothing was fitted to them."}, "values": {"host_band_gap_eV": 1.37, "stable_charges": [0], "transition_levels": []}, "second_code": {"method": "For a random sample, VASP repeated this study in HSE06 with its own PAW files, from the same structures of r²SCAN's, which it relaxed. It shares the host's gap, the step from the supercell's k-point to the valence-band top, the permittivity and r²SCAN's changes in a larger supercell. It tried only the spins that r²SCAN had, and made no search for a lower state.", "formation_energy_from_the_elements_in_mid_gap": {"dft_eV": -0.05, "VASP_eV": 0.0}, "result": "Neither code has a settled deep level."}}, "DD-RSH-CAM": {"method": {"name": "DD-RSH-CAM supercell at one k-point, with the atoms relaxed from where r²SCAN+rVV10 left them after a search in PBEsol, and corrected for its size, with r²SCAN+rVV10's changes of energy in a larger supercell of 96 atoms at four k-points", "program": "Our DFT code, after the semilocal runs in VASP 6.6.1, with our own scripts for the search, the relaxations and the size correction", "known_error": "As it's run here, against 16 measured levels of s and p elements on a site (13 in Si or Ge), this method was 0.10 eV off on average, or 10% of the gap (42% at worst), and mostly too high, where guessing mid-gap is 31% off. That passed our mark. It gave no value for 2 more. The tests of the method as it's run here weren't blind: the calculation, and our rules for which values count, were refined after results on those cases had been seen, though nothing was fitted to them."}, "values": {"host_band_gap_eV": 1.31, "stable_charges": [0], "transition_levels": []}, "second_code": {"method": "For a random sample, VASP repeated this study in DD-RSH-CAM with its own PAW files, from the same structures of r²SCAN's, which it relaxed. It shares the host's gap, the step from the supercell's k-point to the valence-band top, the permittivity and r²SCAN's changes in a larger supercell. It tried only the spins that r²SCAN had, and made no search for a lower state.", "result": "Neither code has a settled deep level."}}}, "formation_energy_from_the_elements_in_mid_gap": {"about": "The guest comes from its element at 0 K, and any atom that it replaces returns to its own, so no compound limits their chemical potentials. The Fermi level is in the middle of HSE06's gap, and each method has its own lowest charge there. The elements have r²SCAN's structures and magnetic orders in each method, but for weak moments and moves worth under 0.05 eV, and any change that r²SCAN found in a larger supercell is added in each. Unless it's noted otherwise, the r²SCAN and rev-vdW-DF2 values are VASP's, shifted by our DFT code's difference from it on single points in r²SCAN. The HSE06 value comes from the same code and supercells as its levels, with no dispersion forces. The rev-vdW-DF2 value comes from single points in VASP on r²SCAN's structures and spins, at each charge within 0.5 eV of the lowest in r²SCAN. HSE06's and rev-vdW-DF2's formation energies haven't been checked against measurements.", "r²SCAN+rVV10": {"program": "VASP, shifted towards our DFT code", "charge": 0, "energy_eV": -0.1}, "HSE06": {"program": "our DFT code", "charge": 0, "energy_eV": -0.05, "by_charge_with_fermi_level_at_valence_band_top_eV": {"0": -0.05}}, "rev-vdW-DF2": {"program": "VASP, shifted towards our DFT code", "charge": 0, "energy_eV": -0.13}, "agreement": {"on_the_sign": "too near zero to tell", "spread_eV": 0.08}}, "explaining_quantities": {"about": "These are for the first supercell, and the charges that came out stable, except those whose energy is only an estimate. Each functional relaxes from the last one's structure, and stops once it's predicted to gain under 8 meV more (16 in r²SCAN, after its first step), so distances may be a few hundredths of an Å off its own minimum, or still the last one's. One k-point can split bonds that should be equal, by as much as 6% for a soft centre in a narrow gap, and so a splitting of that size doesn't show a real distortion. A guest's move off its site may be false too. Orbitals are Kohn–Sham ones at the supercell's one k-point, which misses the band edges, and count from that functional's own valence-band top with no correction for the cell's charge, so they aren't transition levels. The nearest atoms needn't all be bonded.", "host_band_edges_on_r²SCAN+rVV10's_structure_with_the_mean_potentials_aligned": {"r²SCAN+rVV10": {"valence_band_top_eV": 0.0, "conduction_band_bottom_eV": 1.02}, "HSE06": {"valence_band_top_eV": -0.15, "conduction_band_bottom_eV": 1.21}}, "host_static_permittivity_in_r²SCAN_principal_values": [16.9, 17.6, 22.3], "r²SCAN+rVV10": {"moments_and_shares": "within VASP's atomic spheres", "nearest_atoms_of_the_replaced_atom_Å": {"Ge": [2.54, 2.55, 2.56]}, "by_charge": {"0": {"no_atom_moved_in_this_functional": true, "nearest_atoms_Å": {"Ge": [2.43, 2.45]}, "guest_off_its_site_Å": 0.09, "largest_move_of_a_host_atom_Å": 0.09, "the_cell's_moment_μB": 0, "highest_filled_orbital": {"eV": -0.18, "percent_on_the_guest": 2}, "lowest_empty_orbital": {"eV": 1.4, "percent_on_the_guest": 1}}}}, "HSE06": {"moments_and_shares": "Hirshfeld's and Voronoi's, in our DFT code", "nearest_atoms_of_the_replaced_atom_Å": {"Ge": [2.53, 2.55, 2.56]}, "by_charge": {"0": {"nearest_atoms_Å": {"Ge": [2.43, 2.45]}, "guest_off_its_site_Å": 0.09, "largest_move_of_a_host_atom_Å": 0.09, "the_cell's_moment_μB": 0, "highest_filled_orbital": {"eV": -0.19, "percent_on_the_guest": 2}, "lowest_empty_orbital": {"eV": 1.75, "percent_on_the_guest": 2}}}}, "DD-RSH-CAM": {"moments_and_shares": "Hirshfeld's and Voronoi's, in our DFT code", "nearest_atoms_of_the_replaced_atom_Å": {"Ge": [2.54, 2.55, 2.56]}, "by_charge": {"0": {"nearest_atoms_Å": {"Ge": [2.43, 2.45]}, "guest_off_its_site_Å": 0.09, "largest_move_of_a_host_atom_Å": 0.1, "the_cell's_moment_μB": 0, "highest_filled_orbital": {"eV": -0.17, "percent_on_the_guest": 2}, "lowest_empty_orbital": {"eV": 1.69, "percent_on_the_guest": 2}}}}}, "structure": {"host": {"relaxed_in": "r²SCAN+rVV10", "relaxed_by": "our DFT code", "cell": {"a": 10.967, "b": 3.797, "c": 4.549}, "sites": [["Ge", "4c", 0.1245, 0.25, 0.1161], ["Se", "4c", 0.3517, 0.25, 0.9891]], "starting_structure": "a measured one from the Crystallography Open Database"}, "defect_in_r²SCAN+rVV10": {"supercell_vectors_Å": [[0.0, -3.797, -9.098], [0.0, -11.391, 0.0], [-10.967, 0.0, -4.549]], "the_16_nearest_atoms_from_the_guest_by_charge_Å": {"0": [["Ge", -2.34, -0.03, 0.58], ["Ge", 0.38, -1.81, -1.57], ["Ge", 0.38, 1.84, -1.58], ["Ge", 0.41, -1.88, 2.94], ["Ge", 0.41, 1.91, 2.93], ["Se", -2.09, 1.87, -2.24], ["Se", -2.05, 1.86, 2.29], ["Ge", 3.08, -0.08, 1.87], ["Se", -2.08, -1.91, -2.23], ["Se", -2.05, -1.9, 2.29], ["Se", 0.07, -3.78, 0.06], ["Se", 0.07, 3.78, 0.06], ["Se", 3.41, 1.82, 0.19], ["Se", 3.41, -1.97, 0.19], ["Ge", 3.09, -0.08, -2.67], ["Se", 0.07, 0.0, -4.5]]}}}, "notes": {"on all the methods": ["Charges from +2 to −2 were calculated, in a supercell of 48 atoms whose images lie 9.9 Å apart. There, at one mean-value k-point, away from Γ, VASP relaxed 37 defect structures with PBEsol, and then, with r²SCAN+rVV10, the best at each charge that the defect held. A relaxation stops, often at its first step in the second functional, once it is predicted to gain under 4 meV more in the first or 8 meV in the second (16 after its first step), and that gain is counted. One that runs out of steps may have up to 50 meV left. The size correction (after Kumagai and Oba) uses a static permittivity of 17 to 22 by axis. Of the structures in PBEsol, 12 began from random distortions, at a charge of 0. Where PBEsol left other forms near the best there, the lowest few were relaxed in r²SCAN+rVV10 too. That stage found no clearly lower state that is counted.", "An electron that might trap itself beside it wasn't sought.", "Only the nearest neighbours are listed, so longer bonds may be left out.", "Every value leaves out spin–orbit coupling, which in r²SCAN+rVV10 narrows the host's gap by 0.02 eV (2%).", "The host was relaxed with its symmetry kept. On a coarser k-mesh that both codes took, VASP's gap with the supercell's PAW files differs from our DFT code's in HSE06 by −0.004 eV (−0.3%), and in DD-RSH-CAM by +0.037 eV (+2.8%).", "DD-RSH-CAM's share of exact exchange comes from the electronic permittivity in r²SCAN, and wasn't made self-consistent. Fitted to the screening in the random-phase approximation on r²SCAN's bands, its inverse range is 1.23 Å⁻¹.", "The search can still miss a lower structure. In 91 settled defects of a random sample, twelve further random starting structures at each charge that they held lowered the least energy at some Fermi level by over 0.1 eV in 11, in r²SCAN's first supercell. The median of those falls was 0.4 eV (17% of the gap), and the largest 1.9 eV. Counting unstable charges too, 27 of 424 states fell by over 0.1 eV. This record's values include no such further random structures.", "To scale any error here, 0.1 eV is 7.4% of this crystal's gap in HSE06. The tests and other runs of ours that the methods' notes cite mostly used earlier builds of the programs."], "on r²SCAN+rVV10": ["Aligned by the mean electrostatic potential, HSE06's valence-band top lies 0.15 eV below r²SCAN+rVV10's, and its conduction-band bottom 0.19 eV above r²SCAN+rVV10's, whose gap is 1.02 eV with the supercell's settings. Unless it is said below, a deep level stays put while those edges move, so its depth changes by that edge's shift.", "With r²SCAN+rVV10, VASP also relaxed the states that are stable or nearly so in a larger supercell, of 96 atoms whose images lie 14.2 Å apart, and corrected them likewise. That changed their energies by +0.04 eV at 0. In that cell they and the perfect crystal were last relaxed with four k-points in place of one, which by itself changed their energies by up to 0.01 eV. The results include those changes, while the structures are the first cell's. Any other charge takes the change of the nearest one that was repeated. Counting from the valence-band top, the first cell alone gave no level in the gap.", "The defect is neutral at every Fermi level, with no level in the gap. No negative state was found to be stable in the gap (though the crossing (0/−2) lies only 0.43 eV inside the conduction band).", "These energies put the crystal 12 meV per atom above its competing phases of other formulas, which is within the functional's error, so it is taken as level with them, which narrows the chemical potentials' range or fixes them.", "At a charge of −2, where it isn't stable, the last carriers may be the band's own, which only so small a cell holds near the defect.", "The chemical potentials rest on energies at 0 K in r²SCAN+rVV10, by our DFT code, of the elements, the host and any competing phases, each relaxed within its symmetry and searched for lower magnetic states in small cells. Those phases were picked from lists of known and predicted crystals by earlier calculations and learned potentials' estimates, so one may have been missed. Unmeasured cells that seem to be only the host with a little of the guest weren't counted."], "on HSE06": ["Our DFT code then relaxed the perfect cell and two of the defect's structures in HSE06, on the same lattice but without dispersion forces. The perfect cell's atoms moved by up to 0.01 Å, which gained 0.01 eV, and the defect's structures were given the same moves beforehand. The valence-band top and the gap of 1.37 eV are HSE06's by our DFT code for the crystal's own cell, whose atoms were relaxed likewise, but on a k-mesh and with its symmetry kept. That widened the gap by 0.01 eV.", "At each structure's end our DFT code searched for a lower electronic state, with the net spin free. The atoms were held in that search, so it can miss a state that is lower only once they have moved. For the states that count it found none more than 0.03 eV lower.", "With r²SCAN+rVV10, VASP also relaxed the states that are stable or nearly so in a larger supercell, of 96 atoms whose images lie 14.2 Å apart, and corrected them likewise. That changed their energies by +0.04 eV at 0. In that cell they and the perfect crystal were last relaxed with four k-points in place of one, which by itself changed their energies by up to 0.01 eV. HSE06 wasn't run in that cell, and its energies at those charges are given the same changes. Any other charge takes the change of the nearest one that was repeated.", "The defect is neutral at every Fermi level, with no level found in the gap. No positive state was found to be stable in the gap. No negative state was found to be stable in the gap (though the crossing (0/−2) lies only 0.34 eV inside the conduction band).", "Counting from the valence-band top, the study from r²SCAN+rVV10's energies, in HSE06's gap of 1.36 eV on r²SCAN's structure, has no level in the gap.", "At a charge of 0, it has 3 Ge at 2.40 to 2.45 Å, where Se had 3 Ge at 2.55 Å.", "The defect's own relaxation in HSE06 gained 0.00 eV at 0 and 0.01 eV at −2."], "on DD-RSH-CAM": ["Our DFT code then relaxed the perfect cell and two of the defect's structures in DD-RSH-CAM, on the same lattice but without dispersion forces. The perfect cell's atoms moved by up to 0.01 Å, which gained 0.00 eV, and the defect's structures were given the same moves beforehand. The valence-band top and the gap of 1.31 eV are DD-RSH-CAM's by our DFT code for the crystal's own cell, whose atoms were relaxed likewise, but on a k-mesh and with its symmetry kept. That hardly changed the gap. DD-RSH-CAM's share of exact exchange falls from 100% at short range to 8% at long range, which is the inverse of the crystal's electronic permittivity, and is half way between at 0.4 Å.", "At each structure's end our DFT code searched for a lower electronic state, with the net spin free. The atoms were held in that search, so it can miss a state that is lower only once they have moved. For the states that count it found none more than 0.03 eV lower.", "With r²SCAN+rVV10, VASP also relaxed the states that are stable or nearly so in a larger supercell, of 96 atoms whose images lie 14.2 Å apart, and corrected them likewise. That changed their energies by +0.04 eV at 0. In that cell they and the perfect crystal were last relaxed with four k-points in place of one, which by itself changed their energies by up to 0.01 eV. DD-RSH-CAM wasn't run in that cell, and its energies at those charges are given the same changes. Any other charge takes the change of the nearest one that was repeated.", "The defect is neutral at every Fermi level, with no level found in the gap. No positive state was found to be stable in the gap. No negative state was found to be stable in the gap (though the crossing (0/−2) lies only 0.31 eV inside the conduction band).", "Counting from the valence-band top, the study from r²SCAN+rVV10's energies, in HSE06's gap of 1.4 eV, has no level in the gap.", "The defect's own relaxation in DD-RSH-CAM gained 0.00 eV at 0 and 0.02 eV at −2."]}, "run_times": ["HSE06 single point, with a search for lower states, in our DFT code (48 atoms): 141 s on 8 vCPUs (AMD EPYC).", "HSE06 relaxation, with a search for lower states, in our DFT code, 3 runs (48 atoms): 84 to 253 s each on 8 vCPUs (AMD EPYC, Intel Xeon).", "HSE06 band edges of the host in our DFT code (8 atoms): 8 s on 16 vCPUs (AMD EPYC).", "HSE06 relaxation of the host's own cell in our DFT code (8 atoms): 38 s on 8 vCPUs (Intel Xeon).", "HSE06 band edges of the host in our DFT code (8 atoms): 20 s on 8 vCPUs (AMD EPYC).", "DD-RSH-CAM single point, with a search for lower states, in our DFT code (48 atoms): 209 s on 8 vCPUs (AMD EPYC).", "DD-RSH-CAM relaxation, with a search for lower states, in our DFT code, 3 runs (48 atoms): 121 to 584 s each on 8 vCPUs (AMD EPYC, Intel Xeon).", "DD-RSH-CAM band edges of the host in our DFT code (8 atoms): 10 s on 16 vCPUs (AMD EPYC).", "DD-RSH-CAM relaxation of the host's own cell in our DFT code (8 atoms): 96 s on 8 vCPUs (Intel Xeon).", "DD-RSH-CAM band edges of the host in our DFT code (8 atoms): 53 s on 8 vCPUs (Intel Xeon).", "HSE06 single point of a reference in our DFT code, 2 runs (3 to 32 atoms): 17 to 44 s each on 8 vCPUs (AMD EPYC).", "r²SCAN+rVV10 single point, with a search for lower states, in our DFT code, 2 runs (48 atoms): 36 to 57 s each on 8 vCPUs (AMD EPYC, Intel Xeon).", "r²SCAN+rVV10 single point of a reference in our DFT code, 2 runs (3 to 32 atoms): 3 to 9 s each on 8 vCPUs (AMD EPYC, Intel Xeon)."]}